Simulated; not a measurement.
{"formula": "Mg4Se3S", "space_group": "R3m", "property": "Seebeck coefficient against doping and temperature", "of": {"carriers": "electrons"}, "method": {"name": "Boltzmann equation at a constant relaxation time, on HSE06's bands with spin–orbit coupling, as our own script fitted them to its levels and r²SCAN's", "program": "The DFT code and BoltzTraP2 26.3.1", "known_error": "In our only tests with gaps over 1 eV in r²SCAN, on three oxides and TiCoSb, whose gaps reach 2.2 eV, it fell short of all 14 measured coefficients, typically by a third. Our checks add no k-points between the lines that a note describes, so a value can occasionally be off by several times what they show, above all where many bands cross near an edge, as in a supercell."}, "notes": ["Each mass is that of one parabolic band with as many electrons and the same conductivity or Seebeck coefficient.", "The values without an axis are for grains of all orientations side by side.", "While one sign of carrier conducts, the coefficient depends on how the relaxation time changes with energy, and not on its length. The second set of values has scattering in proportion to the density of states, which in doped crystals missed measurements by more, nearly always falling short, and sometimes had the wrong sign.", "Doping only moves the Fermi level in the static crystal's bands, which is crude at 10²¹ per cm³. Phonon drag and polarons are left out, and whether the crystal can be so doped or so heated isn't calculated.", "The remaining notes are on the crystal's structure and ground state.", "The gap in r²SCAN+rVV10 is typically 20 to 30% too narrow, by our tests."], "caution": "Some of these results are doubtful; see the notes after them.", "structure": {"cell": {"a": 4.14, "c": 40.621}, "sites": [["Mg", "3a", 0, 0, 0], ["Mg", "3a", 0, 0, 0.2483], ["Mg", "3a", 0, 0, 0.4965], ["Mg", "3a", 0, 0, 0.7447], ["Se", "3a", 0, 0, 0.1851], ["Se", "3a", 0, 0, 0.4334], ["Se", "3a", 0, 0, 0.9368], ["S", "3a", 0, 0, 0.6845]], "relaxed_in": "r²SCAN+rVV10", "starting_structure": "a calculated one from the Materials Project"}, "values": {"net_doping_per_cm3": [1e+18, 1e+19, 1e+20, 1e+21], "seebeck_coefficient_microvolt_per_K": {"300 K": [-303, -127, -33, null], "600 K": [-392, -203, -67, null], "900 K": [-448, -256, -105, null]}, "seebeck_coefficient_with_scattering_by_density_of_states_microvolt_per_K": {"300 K": [-258, -92, -16, null], "600 K": [-344, -158, -32, null], "900 K": [-394, -202, -47, null]}, "seebeck_coefficient_by_axis_microvolt_per_K": {"a": {"300 K": [-303, -127, -33, null], "600 K": [-392, -203, -67, null], "900 K": [-449, -256, -106, null]}, "c": {"300 K": [-303, -128, -33, null], "600 K": [-393, -203, -66, null], "900 K": [-448, -255, -102, null]}}, "conductivity_over_relaxation_time_1e18_per_ohm_m_s": {"300 K": [0.12, 1.2, 10, null], "600 K": [0.12, 1.2, 10, null], "900 K": [0.11, 1.1, 9.9, null]}, "conductivity_over_relaxation_time_by_axis_1e18_per_ohm_m_s": {"a": {"300 K": [0.12, 1.2, 10, null], "600 K": [0.12, 1.1, 10, null], "900 K": [0.11, 1.1, 9.9, null]}, "c": {"300 K": [0.12, 1.2, 11, null], "600 K": [0.12, 1.2, 10, null], "900 K": [0.11, 1.1, 10, null]}}, "fermi_level_above_the_conduction_band_bottom_eV": {"300 K": [-0.02, 0.06, 0.32, null], "600 K": [-0.1, 0.03, 0.31, null], "900 K": [-0.21, -0.01, 0.29, null]}, "conductivity_mass_in_electron_masses": {"300 K": [0.23, 0.24, 0.27, null], "600 K": [0.24, 0.24, 0.28, null], "900 K": [0.25, 0.25, 0.28, null]}, "seebeck_mass_in_electron_masses": {"300 K": [0.22, 0.23, 0.24, null], "600 K": [0.23, 0.23, 0.25, null], "900 K": [0.23, 0.24, 0.27, null]}, "highest_power_factor_over_relaxation_time_1e10_W_per_m_K2_s": {"300 K": 1.9, "600 K": 6.3, "900 K": 17}, "doping_at_that_power_factor_per_cm3": {"300 K": 9e+18, "600 K": 2e+20, "900 K": 3e+20}, "seebeck_coefficient_at_that_power_factor_microvolt_per_K": {"300 K": -135, "600 K": -55, "900 K": -86}, "with_a_coefficient_of_at_least_100_microvolt_per_K": {"highest_power_factor_over_relaxation_time_1e10_W_per_m_K2_s": {"600 K": 5.4, "900 K": 11}, "doping_at_that_power_factor_per_cm3": {"600 K": 3e+19, "900 K": 1e+20}, "seebeck_coefficient_at_that_power_factor_microvolt_per_K": {"600 K": -135, "900 K": -100}}, "gap_of_these_bands_eV": 3.56}, "ground_state": {"method": "r²SCAN+rVV10", "program": "dft", "energy_above_hull_meV_per_atom": 39, "magnetic_order": "none"}, "notes_on_the_results": {"notes": ["The bands are r²SCAN's, corrected by a fit to HSE06's own levels at 52 k-points. Near the edges the fit misses a point that is left out of it by about 1 meV, on average.", "The bands have a gap of 3.56 eV, against a gap of 3.26 eV in r²SCAN with spin–orbit coupling.", "The sums count the calculated bands' states within 1.2 eV of the band edges, with BoltzTraP2's limit on the Fermi function's argument (fd._FD_XMAX) set to 60. For the second set, our script finds the mean squared velocity at each energy in bins of 0.005 meV, on up to eight randomly shifted k-meshes.", "BoltzTraP2 interpolated the bands from 590 k-points that symmetry leaves distinct, and misses further points near the edges by about 1 meV. The crystal's lattice planes lie up to 13.5 Å apart, so each k-point near a band edge was put on a line of 16 across the zone, at right angles to those planes. As a check, the sums were repeated with lines of half as many, and with a Fourier series that is smoother from one line to the next, each time with other random shifts. That changes the given tables of Seebeck coefficients and conductivities by 2% or less, with a coefficient's size taken as at least 86 μV/K and at most 500.", "A null Seebeck coefficient at one doping is where the Fermi level would lie over 0.5 eV beyond the gap, which wasn't calculated.", "The highest power factor is sought among the dopings of 10¹⁷ to 10²¹ per cm³ that give the coefficient the carriers' own sign, and leave the Fermi level within 0.5 eV of the gap. At 600 and 900 K it is still rising at one of those limits. At 600 and 900 K its coefficient is under 100 μV/K in size, so the carriers' own conduction of heat would leave a poor thermoelectric.", "The remaining notes are on the crystal's structure and ground state.", "Another structure of this formula, one from Alexandria in space group Pmn2_1, lies 11 meV per atom below the crystal."]}, "run_times": {"this_property": ["r²SCAN single point, 2 runs (8 atoms): 7 s (64 k-points) and 10 s (196 k-points) on 4 vCPUs (AMD EPYC).", "r²SCAN single point with band energies, 2 runs (8 atoms, 64 k-points): 7 s (bands at 8 k-points) and 14 s (bands at 41 k-points) on 4 vCPUs (AMD EPYC).", "r²SCAN+SOC single point with band energies, 7 runs (8 atoms, 64 k-points): from 8 s (bands at 24 k-points) to 27 s (bands at 131 k-points) on 16 vCPUs, summing to 2.3 min.", "r²SCAN+SOC single point with band energies, 2 runs (8 atoms, 64 k-points): 7 s (bands at 3 k-points) and 31 s (bands at 4 k-points) on 4 vCPUs.", "Gaussian-process model of a hybrid's correction to the bands, 3 runs: 1 to 3 s each on 4 vCPUs (Intel Xeon), summing to 6 s.", "HSE06+SOC single point with band energies, 2 runs (8 atoms, 16 k-points, light settings): 3.0 min (bands at 20 k-points) and 3.4 min (bands at 28 k-points) on 16 vCPUs.", "BoltzTraP2, band interpolation and Boltzmann transport, 3 runs (8 atoms, 24 bands): from 46 s to 63 s (both of those: 590 irreducible k-points) on 4 vCPUs (AMD EPYC), summing to 2.6 min.", "Together these used 2.6 vCPU-hours."]}}